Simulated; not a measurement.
{"formula": "C24H34N4NiS4", "space_group": "P-1", "property": "orbital make-up of the electronic states", "method": {"name": "r²SCAN+rVV10, with Löwdin's projections of the states", "program": "our DFT code", "known_error": "In our tests on 61 crystals, our DFT code and VASP agreed within 0.05 eV on a centre and 1 point on a share nine times in ten, but another choice of orbitals often changes a share by 10 to 60% of itself, and typically moves a centre by 0.1 eV, or by 0.3 for an early metal's d and 0.7 for a metal's p."}, "notes": ["Our DFT code projects the states on free atoms' orbitals, made orthogonal by Löwdin's method, and our own script averages over energy, so counts and shares are approximate.", "A shell's centre is the mean energy of the middle 80% of its filled states, over all its element's atoms, and its marks are the means around their 10% and 90% points. Its count includes its share of the bonds, so a formally empty shell has one too.", "What a shell has below the lowest energy that is counted, as in the 2s bands of N, O and F, is left out, so its count can be short.", "Energies are from the valence-band top, and states are counted down to −12 eV. A shell may have gaps between its marks, so its centre is a mean and needn't be a level. Weight in a distant band can pull a mark far out, and the centre too.", "The shares of the highest filled and the lowest empty state are means over any states that are degenerate with them. Those within 0.3 eV can differ, since a flatter band nearby can outweigh that state.", "The rest of the states lies in shells that aren't named, such as most elements' outer s, or in no orbital, as between the atoms. Most metals' empty p shells aren't projected on, so their neighbours' counts and shares take in part of that weight."], "caution": "The crystal's structure or ground state is in some doubt; see the notes after the results.", "structure": {"cell": {"a": 6.554, "b": 10.244, "c": 10.429, "alpha": 77.07, "beta": 73.59, "gamma": 78.03}, "sites": [["N", "2i", 0.3394, 0.0861, 0.2259], ["N", "2i", 0.4619, 0.7855, 0.489], ["H", "2i", -0.0138, 0.5572, 0.2385], ["H", "2i", 0.092, 0.3127, 0.2292], ["H", "2i", 0.1236, 0.8175, 0.5601], ["H", "2i", 0.1617, -0.0034, 0.4118], ["H", "2i", 0.2081, 0.2921, 0.5554], ["H", "2i", 0.2257, 0.6838, 0.4643], ["H", "2i", 0.2653, 0.7033, 0.1905], ["H", "2i", 0.2577, 0.6624, 0.6319], ["H", "2i", 0.2432, 0.6407, 0.8783], ["H", "2i", 0.3736, 0.3982, 0.4286], ["H", "2i", 0.369, 0.3853, 0.6023], ["H", "2i", 0.3573, 0.1052, 0.6814], ["H", "2i", 0.3631, 0.8683, 0.7845], ["H", "2i", 0.378, 0.0727, 0.4196], ["H", "2i", 0.3482, 0.3961, 0.8688], ["H", "2i", 0.4427, 0.8254, 0.284], ["H", "2i", 0.4303, 0.8375, 0.9412], ["Ni", "1a", 0, 0, 0], ["C", "2i", 0.1553, 0.5139, 0.2141], ["C", "2i", 0.2146, 0.3762, 0.2089], ["C", "2i", 0.2185, 0.064, 0.153], ["C", "2i", 0.2563, 0.735, 0.5381], ["C", "2i", 0.3121, 0.5959, 0.1874], ["C", "2i", 0.3285, 0.0108, 0.3642], ["C", "2i", 0.363, 0.3287, 0.5252], ["C", "2i", 0.4308, 0.3198, 0.1773], ["C", "2i", 0.4122, 0.5973, 0.8503], ["C", "2i", 0.4769, 0.8747, 0.358], ["C", "2i", 0.4711, 0.4602, 0.8451], ["C", "2i", 0.4947, 0.8273, 0.8342], ["S", "2i", 0.0313, 0.9555, 0.2102], ["S", "2i", 0.227, 0.1352, 0.9868]], "relaxed_in": "r²SCAN+rVV10", "starting_structure": "a measured one from the Crystallography Open Database"}, "values": {"filled_shells": {"N 2p": {"electrons_per_atom": 3.0, "centre_eV": -5.05, "lower_mark_eV": -9.1, "upper_mark_eV": -0.9}, "H 1s": {"electrons_per_atom": 0.7, "centre_eV": -6.12, "lower_mark_eV": -9.9, "upper_mark_eV": -3.5}, "Ni 3d": {"electrons_per_atom": 8.8, "centre_eV": -1.01, "lower_mark_eV": -3.3, "upper_mark_eV": -0.1}, "C 2p": {"electrons_per_atom": 2.8, "centre_eV": -5.81, "lower_mark_eV": -9.6, "upper_mark_eV": -2.5}, "S 3p": {"electrons_per_atom": 4.3, "centre_eV": -3.29, "lower_mark_eV": -6.7, "upper_mark_eV": -1.3}}, "shares_within_0.3_eV_of_the_valence_band_top_percent": {"Ni 3d": 78, "S 3p": 13, "N 2p": 3, "C 2p": 2, "the rest": 4}, "shares_within_0.3_eV_of_the_conduction_band_bottom_percent": {"S 3p": 47, "Ni 3d": 44, "C 2p": 2, "H 1s": 1, "the rest": 6}, "shares_of_the_highest_filled_state_percent": {"Ni 3d": 69, "S 3p": 27, "C 2p": 1, "N 2p": 1, "the rest": 1}, "shares_of_the_lowest_empty_state_percent": {"S 3p": 47, "Ni 3d": 44, "C 2p": 2, "H 1s": 1, "the rest": 6}}, "ground_state": {"method": "r²SCAN+rVV10", "program": "our DFT code", "energy_above_hull_meV_per_atom": 161, "magnetic_order": "none"}, "notes_on_the_results": {"notes": ["The remaining notes are on the crystal's structure and ground state.", "Its volume ends 7% smaller and its cell's c ends 6% shorter than in the measured structure from which it began. The calculation leaves out thermal and zero-point expansion.", "In our tests on crystals of molecules, so narrow a gap in r²SCAN+rVV10 was typically 40 to 50% narrower than HSE06's."]}, "run_times": {"this_property": ["Our DFT code, r²SCAN+rVV10 single point with density of states (67 atoms, 36 k-points, 324-point k-mesh for the density of states): 2.1 min on 16 vCPUs (AMD EPYC)."]}}